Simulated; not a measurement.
{"material": "HfO2 with Mg on 3.12% of the cation sites and compensating vacancies on 1.56% of the O sites, as a (111) film at -1% biaxial strain", "series": ["Fluorite oxides with 1 Mg on cation sites and 1 anion vacancy, in a cell of 32 formula units, as a (111) film at -1% strain: the host changes", "HfO2 with 1 X on cation sites and 1 anion vacancy, in a cell of 32 formula units, as a (111) film at -1% strain: the element X changes", "HfO2 with 1 Mg on cation sites and 1 anion vacancy, in a cell of 32 formula units, as a (111) film: the strain changes"], "method": "Plane-wave PAW DFT in our DFT code, with static nuclei, in a neutral periodic cell of 32 formula units, Hf31MgO63. Structures were searched with the learned potential PET-MAD, which also proposed the steps, and relaxed on r²SCAN+rVV10's forces at the k-point (¼, ¼, ¼). Values in r²SCAN, PBEsol and LDA are each relaxed again in that functional, on its own lattice, and HSE06's are single points on the r²SCAN+rVV10 structures. Energies, gaps and charges are taken on four k-points that include Γ, after a search for lower electronic states, which also tries spin in the main method, and in the others if the gap is narrow. A gap is between the last filled and the first empty level there, a defect's included. The smooth cutoff is centred at 570 eV, or 510 eV in HSE06. The film is a bulk cell with no surfaces, whose plane is held at this strain from the same composition's stress-free polar phase (positive is tensile). It can stretch and shear out of that plane. The polar phase's long axis is a, its polar and spacer layers alternate along b, and its polar axis is c. Space groups are those of the pure oxides. The starting state was tested for a plateau by relaxing its atoms further, towards 0.001 eV/Å, and then its cell if they moved, and any fall of over 0.5 meV per formula unit was kept. The reversed states and any minimum on a route weren't tested so. The cations are in one fixed quasi-random arrangement. Coordinations are Hoppe's effective ones, with their weighted bond lengths. The dopants' and vacancies' sites aren't searched again in the reversed state, so it can differ in energy. Uniform reversal is a climbing elastic band on which the rows of anions along c are held in step, as is the ions' net shift along a and b. The atoms are otherwise free. A barrier is its top over the starting state. That top wasn't tested for a second unstable direction, so a lower way may lie beside it. The polarisation is half the charge that a reversal moves along c, by Berry phases. Those phases, and the images' and the reversed state's energies, are at (¼, ¼, ¼). The steepest slope is the field along c at which the band's own path would run downhill throughout. Nothing is relaxed in a field, so it only estimates the intrinsic coercive field. Real films switch by nuclei and moving walls, at lower fields. The free path holds no atoms, and its barrier depends on the cell's size. It was searched with PET-MAD, on which its way between the saddles rests. The other methods have only the saddle that is highest in the main one.", "known_errors": ["The checks against measurements give mean differences, for r²SCAN+rVV10 unless another method is named. Our marks were set beforehand. A value's is in brackets, and changes between compositions or stresses have to be within 50% of their size, with 80% going the right way.", "The polarisation by the tetragonal route, against spontaneous ones inferred from Y-doped HfO2 films: 12% off on 3 values (mark 20%). This met our marks.", "That polarisation, against √3 times the remanent one of (111) HfO2 films with Ce, Y or Zr: 2.1 times as large on 5 values (mark 20%); the changes are 46% off; 2 of 2 go the right way. This missed our marks. A remanent value counts only the part of a film that is polar and switches.", "The steepest slope of a uniform reversal's energy against its polarisation, on the route where it's least, against the coercive fields along c of (111) HfO2 films with Ce, Y or Zr: 7.7 times as large on 5 values (mark 50%). This missed our marks. Films switch by nuclei and moving walls.", "Barriers have no measured values. Other dopants weren't checked, nor the effects of vacancies or strain.", "VASP's r²SCAN+rVV10 differs by 4% on 22 barriers (of 74 meV per formula unit on average).", "In undoped crystals, on 24 barriers (of 106 meV per formula unit on average), the differences from the RPA are 5% for r²SCAN+rVV10, 7% for r²SCAN, 5% for PBEsol, 9% for LDA and 12% for HSE06.", "The free path is searched twice, the second time harder, and the lower sound one is kept. ", "Our DFT code warns that the Berry phases' mesh is coarse, but 2×2×4 k-points changed 15 polarisations by 0.3% at most.", "Another quasi-random arrangement of the dopants changed 48 uniform barriers by 11% on average, and 37 meV per formula unit at most."], "starting_state": {"r²SCAN+rVV10": {"a_b_c_A": [5.201, 5.003, 5.036], "angles_deg": [89.2, 89.3, 89.2], "volume_per_cation_site_A3": 32.76, "by_element": {"Mg": {"coordination": 5.6, "bond_A": 2.094, "bader_charge_e": 1.77}, "Hf": {"coordination": 6.7, "bond_A": 2.122, "bader_charge_e": 2.73}, "O": {"coordination": 3.4, "bond_A": 2.12, "bader_charge_e": -1.37}}, "mean_anion_shifts_from_fluorite_A": {"tetragonal_along_a": 0.339, "polar_along_c": 0.28, "antipolar_along_c": 0.281}, "mean_stress_in_the_plane_GPa": -3.7}, "gap_eV": {"r²SCAN+rVV10": 4.2, "HSE06": 5.38}}, "uniform_reversal": {"by the tetragonal structure": {"motion": "The threefold oxygens go back through their fluorite sites, and the same layers end polar.", "barrier_meV_per_formula_unit": {"r²SCAN+rVV10": 69.8, "r²SCAN": 69.9, "PBEsol": 64.8, "LDA": 62.4, "HSE06": 63.2}, "polarisation_uC_per_cm2": {"r²SCAN+rVV10": 51.9, "r²SCAN": 50.1, "PBEsol": 52.1, "LDA": 54.2}, "steepest_slope_as_a_field_there_and_back_MV_per_cm": {"r²SCAN+rVV10": [16.3, 14.5], "r²SCAN": [15.5, 13.8], "PBEsol": [15.4, 13.6], "LDA": [15.5, 13.8]}, "reversed_state's_energy_meV_per_formula_unit": {"r²SCAN+rVV10": 11.0, "r²SCAN": 11.0, "PBEsol": 10.1, "LDA": 10.5}, "r²SCAN+rVV10": {"band": "It began as a straight one by the undistorted tetragonal structure, since a band by way of the relaxed tetragonal minimum was higher.", "polarisation_normal_to_the_film_uC_per_cm2": 30.6, "anions'_mean_travel_against_the_cations_A": 0.553, "effective_charge_of_an_anion_over_that_travel_e": -1.95, "images": {"charge_switched_uC_per_cm2": [0.0, 6.6, 13.1, 20.4, 27.7, 35.2, 47.3, 60.9, 70.1, 81.9, 90.5, 97.3, 103.7], "energy_meV_per_formula_unit": [0.0, 8.5, 28.8, 51.0, 64.8, 68.6, 64.6, 66.7, 69.8, 59.8, 38.4, 19.2, 11.0], "largest_force_left_eV_per_A": 0.04}}, "top": {"r²SCAN+rVV10": {"a_b_c_A": [5.177, 5.028, 5.045], "angles_deg": [88.8, 89.5, 89.2], "volume_per_cation_site_A3": 32.82, "by_element": {"Mg": {"coordination": 5.4, "bond_A": 2.099, "bader_charge_e": 1.77}, "Hf": {"coordination": 6.4, "bond_A": 2.123, "bader_charge_e": 2.73}, "O": {"coordination": 3.3, "bond_A": 2.122, "bader_charge_e": -1.37}}, "mean_anion_shifts_from_fluorite_A": {"tetragonal_along_a": 0.27, "polar_along_c": -0.086, "antipolar_along_c": -0.07}, "mean_stress_in_the_plane_GPa": -2.8}, "gap_eV": {"r²SCAN+rVV10": 4.7, "HSE06": 5.85}}}, "with the layers changing roles": {"motion": "The spacer layers turn polar as the polar ones turn into spacers. Halfway is the Pbcn structure, or the tetragonal one where the antipolar shift vanishes.", "barrier_meV_per_formula_unit": {"r²SCAN+rVV10": 85.5, "r²SCAN": 67.3, "PBEsol": 77.6, "HSE06": 57.9}, "HSE06_along_the_band": {"about": "The r²SCAN+rVV10 top is image 7, where the start is 0. HSE06 was run on each inner image whose r²SCAN+rVV10 energy over the start is positive and exceeds 80% of HSE06's at that top, and its highest counts as its top. Its own path wasn't relaxed.", "energy_by_image_meV_per_formula_unit": {"3": 48.7, "4": 56.4, "5": 57.1, "6": 56.5, "7": 57.6, "8": 57.9, "9": 53.8, "10": 42.3}}, "another_way": "In r²SCAN+rVV10 this band keeps an antipolar shift halfway, as the Pbcn structure does. A second band to the same state, begun by the tetragonal structure, has a barrier of 75.2 meV per formula unit. So this route's other values aren't for the lowest way to that state.", "polarisation_uC_per_cm2": {"r²SCAN+rVV10": 52.8, "r²SCAN": 50.9, "PBEsol": 53.1, "LDA": 55.5}, "steepest_slope_as_a_field_there_and_back_MV_per_cm": {"r²SCAN+rVV10": [14.7, 11.2], "r²SCAN": [12.9, 9.2], "PBEsol": [13.9, 10.1]}, "reversed_state's_energy_meV_per_formula_unit": {"r²SCAN+rVV10": 21.6, "r²SCAN": 21.4, "PBEsol": 22.5, "LDA": 24.5}, "no_field": "In LDA the band takes another way, or is too irregular for one.", "antipolar_shift_near_halfway_A": {"r²SCAN+rVV10": 0.21, "r²SCAN": 0.24, "PBEsol": 0.21, "LDA": 0.0}, "r²SCAN+rVV10": {"polarisation_normal_to_the_film_uC_per_cm2": 31.1, "anions'_mean_travel_against_the_cations_A": 0.563, "effective_charge_of_an_anion_over_that_travel_e": -1.95, "images": {"charge_switched_uC_per_cm2": [0.0, 9.2, 19.4, 29.5, 38.6, 45.9, 51.3, 60.2, 68.3, 77.0, 86.5, 96.3, 105.6], "energy_meV_per_formula_unit": [0.0, 14.0, 43.8, 69.0, 81.5, 85.2, 85.8, 85.8, 84.0, 74.6, 56.0, 33.7, 21.6], "largest_force_left_eV_per_A": 0.06}}, "top": {"r²SCAN+rVV10": {"a_b_c_A": [5.372, 4.99, 5.111], "angles_deg": [88.5, 86.7, 87.5], "volume_per_cation_site_A3": 34.15, "by_element": {"Mg": {"coordination": 4.9, "bond_A": 2.046, "bader_charge_e": 1.76}, "Hf": {"coordination": 6.0, "bond_A": 2.096, "bader_charge_e": 2.73}, "O": {"coordination": 3.1, "bond_A": 2.098, "bader_charge_e": -1.37}}, "mean_anion_shifts_from_fluorite_A": {"tetragonal_along_a": 0.383, "polar_along_c": -0.039, "antipolar_along_c": 0.21}, "mean_stress_in_the_plane_GPa": -1.7}, "gap_eV": {"r²SCAN+rVV10": 4.49, "HSE06": 5.68}}}, "across the cation planes": {"motion": "The threefold oxygens go on through a plane of cations, by the Pbcm structure. That moves charge the opposite way to the other two routes.", "barrier_meV_per_formula_unit": {"r²SCAN+rVV10": 155.8, "r²SCAN": 167.2, "PBEsol": 157.5, "LDA": 152.3, "HSE06": 180.2}, "polarisation_uC_per_cm2": {"r²SCAN+rVV10": 66.0, "r²SCAN": 67.1, "PBEsol": 65.7, "LDA": 65.5}, "steepest_slope_as_a_field_there_and_back_MV_per_cm": {"r²SCAN+rVV10": [17.3, 17.2], "r²SCAN": [18.0, 18.1], "PBEsol": [17.6, 17.6], "LDA": [20.0, 18.9]}, "reversed_state's_energy_meV_per_formula_unit": {"r²SCAN+rVV10": 0.4, "r²SCAN": 0.5, "PBEsol": 0.4, "LDA": 0.3}, "r²SCAN+rVV10": {"polarisation_normal_to_the_film_uC_per_cm2": 38.9, "anions'_mean_travel_against_the_cations_A": 0.68, "effective_charge_of_an_anion_over_that_travel_e": -2.02, "images": {"charge_switched_uC_per_cm2": [0.0, 7.1, 16.8, 30.4, 47.0, 65.5, 84.7, 101.6, 115.0, 124.7, 132.0], "energy_meV_per_formula_unit": [0.0, 8.8, 36.1, 83.3, 133.5, 155.6, 133.2, 84.4, 37.2, 8.9, 0.4], "largest_force_left_eV_per_A": 0.04}}, "top": {"r²SCAN+rVV10": {"a_b_c_A": [5.23, 4.966, 4.969], "angles_deg": [90.4, 89.7, 89.3], "volume_per_cation_site_A3": 32.26, "by_element": {"Mg": {"coordination": 5.0, "bond_A": 2.017, "bader_charge_e": 1.76}, "Hf": {"coordination": 6.1, "bond_A": 2.106, "bader_charge_e": 2.71}, "O": {"coordination": 3.1, "bond_A": 2.093, "bader_charge_e": -1.36}}, "mean_anion_shifts_from_fluorite_A": {"tetragonal_along_a": 0.352, "polar_along_c": 0.609, "antipolar_along_c": 0.609}, "mean_stress_in_the_plane_GPa": -2.0}, "gap_eV": {"r²SCAN+rVV10": 3.98, "HSE06": 5.1}}}}, "easiest_uniform_route": {"r²SCAN+rVV10": "by the tetragonal structure", "r²SCAN": "with the layers changing roles", "PBEsol": "by the tetragonal structure", "HSE06": "with the layers changing roles", "note": "r²SCAN+rVV10 counts the second band with the layers changing roles. The other methods have only the first bands."}, "lowest_free_path_found": {"search": "PET-MAD relaxed 14 paths, towards 3 reversed states. The one that was kept, by its r²SCAN+rVV10 top, began as the route across the cation planes, taken by single rows of oxygen. It has 8 high summits in PET-MAD, of which r²SCAN+rVV10 refined 1. No path began from the second, lower band with the layers changing roles, which might have led to a lower one.", "barrier_meV_per_formula_unit": {"r²SCAN+rVV10": 38.4, "r²SCAN": 29.6, "PBEsol": 27.2, "LDA": 36.1, "HSE06": 28.9}, "PET-MAD": {"deepest_well_on_the_way_under_both_polar_states_meV_per_formula_unit": 3}, "r²SCAN+rVV10": {"barrier_eV_per_cell": 1.23, "barrier_over_the_lowest_uniform_one": 0.55, "rows_of_oxygen_at_the_top": {"under a fifth of the way": 1, "on their way": 7, "over four fifths of the way": 0}}, "top": {"r²SCAN+rVV10": {"a_b_c_A": [5.166, 5.027, 5.135], "angles_deg": [87.8, 88.6, 89.4], "volume_per_cation_site_A3": 33.3, "by_element": {"Mg": {"coordination": 5.8, "bond_A": 2.097, "bader_charge_e": 1.76}, "Hf": {"coordination": 6.6, "bond_A": 2.114, "bader_charge_e": 2.72}, "O": {"coordination": 3.4, "bond_A": 2.112, "bader_charge_e": -1.36}}, "mean_anion_shifts_from_fluorite_A": {"tetragonal_along_a": 0.283, "polar_along_c": 0.573, "antipolar_along_c": 0.576}, "mean_stress_in_the_plane_GPa": -4.1}, "gap_eV": {"r²SCAN+rVV10": 4.51, "HSE06": 5.68}}}, "changes": {"from": "HfO2 with Mg on 3.12% of the cation sites and compensating vacancies on 1.56% of the O sites, as a (111) film at 0% biaxial strain", "the barrier to uniform reversal by the tetragonal structure, in meV per formula unit": {"r²SCAN+rVV10": 2.1, "r²SCAN": 3.8, "PBEsol": 2.3, "LDA": -0.3, "HSE06": 0.4, "methods_agree_on_the_sign": "too close to tell"}, "the barrier to uniform reversal with the layers changing roles, in meV per formula unit": {"r²SCAN+rVV10": -2.4, "r²SCAN": 2.0, "PBEsol": -3.1, "HSE06": 1.3, "methods_agree_on_the_sign": "too close to tell among these, but there is no value in LDA", "note": "The other case's record lists a doubt on this."}, "the barrier to uniform reversal across the cation planes, in meV per formula unit": {"r²SCAN+rVV10": -6.3, "r²SCAN": -5.8, "PBEsol": -5.1, "LDA": -8.9, "HSE06": -6.8, "methods_agree_on_the_sign": "yes"}, "the barrier on the lowest free path found, in meV per formula unit": {"methods_agree_on_the_sign": "yes"}, "the polarisation that reverses by the tetragonal structure, in μC/cm²": {"r²SCAN+rVV10": 1.8, "r²SCAN": 1.9, "PBEsol": 1.7, "LDA": 1.6, "methods_agree_on_the_sign": "yes"}, "the polarisation that reverses across the cation planes, in μC/cm²": {"r²SCAN+rVV10": -0.9, "r²SCAN": -0.9, "PBEsol": -0.9, "LDA": -0.8, "methods_agree_on_the_sign": "yes"}}, "r²SCAN+rVV10_structure_at_the_top_by_the_tetragonal_structure": {"cell_A": [[10.352, 0.126, 0.08], [0.011, 10.056, 0.08], [0.011, 0.126, 10.088]], "fractional_positions": {"Mg": "0.9998 0.0162 0.0395", "Hf": "0.9966 0.0030 0.5244; 0.0006 0.2454 0.2691; 0.0089 0.2384 0.7814; 0.9904 0.5051 0.0258; 0.9951 0.4929 0.5143; 0.0053 0.7556 0.2671; 0.0194 0.7310 0.7599; 0.2499 0.0012 0.2691; 0.2559 0.0050 0.7829; 0.2449 0.2481 0.0254; 0.2403 0.2499 0.5261; 0.2491 0.5052 0.2739; 0.2628 0.5047 0.7820; 0.2427 0.7547 0.0263; 0.2487 0.7550 0.5232; 0.4965 0.0046 0.0255; 0.4876 0.0057 0.5232; 0.4997 0.2460 0.2743; 0.5054 0.2529 0.7731; 0.4933 0.5053 0.0284; 0.4886 0.4990 0.5184; 0.5027 0.7470 0.2768; 0.5111 0.7488 0.7708; 0.7579 0.0004 0.2701; 0.7469 0.0141 0.7651; 0.7464 0.2428 0.0245; 0.7464 0.2544 0.5200; 0.7529 0.5030 0.2783; 0.7600 0.5068 0.7741; 0.7413 0.7447 0.0322; 0.7542 0.7549 0.5260", "O": "0.1461 0.1327 0.1554; 0.0983 0.1254 0.4000; 0.1454 0.1127 0.6477; 0.1109 0.1134 0.9021; 0.0908 0.3739 0.1363; 0.1477 0.3746 0.3892; 0.0851 0.3562 0.6315; 0.1628 0.3577 0.8770; 0.1410 0.6260 0.1446; 0.0998 0.6254 0.3948; 0.1528 0.6182 0.6476; 0.1107 0.6075 0.8955; 0.1036 0.8778 0.1421; 0.1526 0.8731 0.3888; 0.0971 0.8616 0.6290; 0.1461 0.8579 0.8784; 0.3954 0.1318 0.1469; 0.3468 0.1290 0.3972; 0.3942 0.1352 0.6484; 0.3573 0.1354 0.8985; 0.3386 0.3897 0.1315; 0.3979 0.3821 0.3831; 0.3376 0.3875 0.6328; 0.4130 0.3927 0.8825; 0.3926 0.6341 0.1495; 0.3491 0.6295 0.3966; 0.4041 0.6332 0.6471; 0.3574 0.6393 0.8983; 0.3467 0.8880 0.1304; 0.4030 0.8817 0.3866; 0.3445 0.8866 0.6358; 0.4132 0.8903 0.8806; 0.6433 0.1124 0.1452; 0.5998 0.1180 0.3958; 0.6415 0.1320 0.6453; 0.6046 0.1210 0.8959; 0.5881 0.3565 0.1281; 0.6465 0.3667 0.3826; 0.5910 0.3759 0.6354; 0.6649 0.3628 0.8786; 0.6396 0.6121 0.1483; 0.6009 0.6184 0.3982; 0.6549 0.6328 0.6512; 0.6084 0.6196 0.8988; 0.5937 0.8602 0.1323; 0.6569 0.8627 0.3813; 0.6007 0.8802 0.6367; 0.6765 0.8678 0.8844; 0.8898 0.1377 0.1502; 0.8484 0.1248 0.3990; 0.8944 0.1329 0.6455; 0.8571 0.1164 0.8954; 0.8362 0.3904 0.1285; 0.8969 0.3777 0.3832; 0.8361 0.3908 0.6280; 0.9124 0.3888 0.8809; 0.8917 0.6323 0.1496; 0.8487 0.6271 0.3987; 0.9049 0.6253 0.6414; 0.8630 0.6529 0.8920; 0.8491 0.8840 0.1235; 0.9031 0.8801 0.3904; 0.8552 0.8778 0.6574"}}, "notes_on_the_results": {"doubts": ["In LDA the band with the layers changing roles settled on another way than in r²SCAN+rVV10, so its top (71.6 meV per formula unit) isn't counted as this route's barrier."]}, "run_times": ["tighter r²SCAN+rVV10 relaxations of the phases in our DFT code, 6 runs (95 atoms): 55 to 112 s each on 8 vCPUs (AMD EPYC, Intel Xeon).", "one route's r²SCAN+rVV10 relaxations and elastic bands in our DFT code, with starts and steps from PET-MAD, 5 runs (95 atoms): 635 to 1,538 s each on 8 vCPUs (AMD EPYC, Intel Xeon).", "a search for paths with PET-MAD, and its r²SCAN+rVV10 saddles in our DFT code, 2 runs (95 atoms): 1,699 to 5,289 s each on 16 vCPUs (Intel Xeon).", "r²SCAN+rVV10 single points in our DFT code, with a search for lower electronic states and Bader charges (95 atoms): 2,857 s on 8 vCPUs (Intel Xeon).", "the phases, bands and saddle relaxed again in r²SCAN, in our DFT code, with steps from PET-MAD (95 atoms): 4,193 s on 8 vCPUs (Intel Xeon).", "tighter r²SCAN relaxations of the phases in our DFT code (95 atoms): 649 s on 8 vCPUs (Intel Xeon).", "r²SCAN single points in our DFT code, with a search for lower electronic states (95 atoms): 1,381 s on 8 vCPUs (Intel Xeon).", "the phases, bands and saddle relaxed again in PBEsol, in our DFT code, with steps from PET-MAD (95 atoms): 1,464 s on 8 vCPUs (AMD EPYC).", "tighter PBEsol relaxations of the phases in our DFT code (95 atoms): 262 s on 8 vCPUs (AMD EPYC).", "PBEsol single points in our DFT code, with a search for lower electronic states (95 atoms): 346 s on 8 vCPUs (Intel Xeon).", "the phases, bands and saddle relaxed again in LDA, in our DFT code, with steps from PET-MAD (95 atoms): 2,446 s on 8 vCPUs (AMD EPYC).", "tighter LDA relaxations of the phases in our DFT code (95 atoms): 330 s on 8 vCPUs (Intel Xeon).", "LDA single points in our DFT code, with a search for lower electronic states (95 atoms): 374 s on 8 vCPUs (Intel Xeon).", "HSE06 single points in our DFT code, with a search for lower electronic states, 2 runs (95 atoms): 72 to 77 s each on one H100.", "r²SCAN+rVV10 single points in our DFT code, with a search for lower electronic states and Berry phases (95 atoms): 2,029 s on 8 vCPUs (AMD EPYC).", "r²SCAN single points in our DFT code, with a search for lower electronic states and Berry phases (95 atoms): 2,804 s on 8 vCPUs (Intel Xeon).", "PBEsol single points in our DFT code, with a search for lower electronic states and Berry phases (95 atoms): 663 s on 8 vCPUs (AMD EPYC).", "LDA single points in our DFT code, with a search for lower electronic states and Berry phases (95 atoms): 1,541 s on 8 vCPUs (Intel Xeon).", "r²SCAN+rVV10 single points in our DFT code, with a search for lower electronic states (95 atoms): 182 s on 8 vCPUs (AMD EPYC)."]}